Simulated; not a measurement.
{"formula": "PbSb2O6", "space_group": "P-31m", "property": "phonon spectrum", "method": {"name": "harmonic phonons by finite displacements in r²SCAN", "program": "The DFT code for the forces and phonopy 4.13 for the interpolation, with our own scripts for the force constants and sums", "known_error": "In our tests of r²SCAN on insulators without moments, the highest optical frequency at Γ, without any longitudinal shift, was typically 1.3% from the measured one (91 crystals) and the entropy at 298 K 1.2% (62), with nine in ten within about 6 and 4%, but one soft polar mode was 30% too low."}, "notes": ["The force constants are from frozen waves at 4 distinct wavevectors, on a superlattice that is at least 10 Å across.", "The LO–TO splitting is from Born charges and ε∞ found by perturbation theory with r²SCAN.", "The optical frequencies at Γ are without the shift of the longitudinal modes.", "The sums over the modes are given whether or not the crystal survives to each temperature, and leave out anharmonicity and thermal expansion.", "An instability between the calculated wavevectors could be missed, as could a weak one to a uniform strain.", "The Debye temperature is that of a Debye spectrum with the same mean frequency, and can lie far from the usual one, which rests on the sound waves.", "The dispersion's lines are in the reciprocal axes of the conventional cell, and run from Γ up to the wave that doubles the primitive cell. A point with * is interpolated, which is least sure for the lowest branches, and can make a real mode imaginary. At ζ = 0 the longitudinal modes have their shift for that direction.", "The vibrations are calculated without spin–orbit coupling, which can shift them with such heavy atoms.", "The remaining notes are on the crystal's structure and ground state.", "The gap in r²SCAN is typically 20 to 30% too narrow, by our tests.", "With spin–orbit coupling a gap in r²SCAN is usually too narrow, so it needn't be nearer the real one than the gap without."], "structure": {"cell": {"a": 5.318, "c": 5.409}, "sites": [["Pb", "1a", 0, 0, 0], ["Sb", "2d", "1/3", "2/3", 0.5], ["O", "6k", 0.3792, 0, 0.2959]], "relaxed_in": "r²SCAN", "starting_structure": "a measured one from the Crystallography Open Database"}, "values": {"has_imaginary_modes": false, "highest_frequency_cm-1": 674, "optical_frequencies_at_gamma_cm-1": [74, 74, 82, 146, 209, 209, 234, 293, 297, 297, 313, 313, 469, 469, 502, 502, 531, 540, 540, 598, 651, 654, 654, 659], "highest_longitudinal_frequency_at_gamma_cm-1": 674, "frequencies_at_zone_boundary_cm-1": {"L": [42, 60, 66, 70, 100, 117, 195, 204, 206, 225, 246, 260, 274, 338, 358, 490, 499, 508, 523, 554, 565, 588, 618, 622, 656, 659, 664], "M": [53, 62, 65, 68, 107, 111, 189, 201, 215, 246, 253, 258, 272, 333, 355, 493, 496, 511, 539, 564, 566, 575, 611, 637, 652, 661, 674], "A": [58, 58, 63, 63, 92, 115, 151, 193, 193, 266, 273, 305, 305, 310, 310, 497, 497, 517, 517, 544, 544, 602, 635, 635, 647, 656, 667]}, "dispersion_cm-1": {"(ζ, 0, 0)": {"ζ = 0": [0, 0, 0, 74, 82, 95, 146, 209, 209, 234, 293, 297, 313, 313, 330, 469, 501, 502, 502, 531, 540, 598, 651, 654, 654, 659, 674], "ζ = 1/4*": [34, 48, 72, 72, 83, 126, 136, 192, 213, 248, 276, 287, 288, 324, 344, 483, 497, 509, 527, 533, 545, 592, 638, 646, 652, 660, 674], "ζ = 1/2": [53, 62, 65, 68, 107, 111, 189, 201, 215, 246, 253, 258, 272, 333, 355, 493, 496, 511, 539, 564, 566, 575, 611, 637, 652, 661, 674]}, "(ζ, ζ, 0)": {"ζ = 0": [0, 0, 0, 74, 82, 95, 146, 209, 209, 234, 293, 297, 313, 313, 330, 469, 501, 502, 502, 531, 540, 598, 651, 654, 654, 659, 674], "ζ = 1/3*": [60, 60, 65, 101, 101, 118, 190, 198, 198, 244, 244, 289, 289, 293, 366, 481, 522, 522, 539, 557, 563, 563, 629, 629, 652, 664, 664], "ζ = 1/2": [53, 62, 65, 68, 107, 111, 189, 201, 215, 246, 253, 258, 272, 333, 355, 493, 496, 511, 539, 564, 566, 575, 611, 637, 652, 661, 674]}, "(0, 0, ζ)": {"ζ = 0": [0, 0, 0, 74, 74, 135, 146, 209, 209, 241, 293, 297, 297, 313, 313, 469, 469, 502, 502, 540, 540, 598, 651, 654, 654, 659, 665], "ζ = 1/4*": [36, 36, 58, 72, 72, 130, 148, 201, 201, 249, 287, 301, 301, 312, 312, 491, 491, 500, 500, 541, 541, 600, 646, 646, 649, 657, 666], "ζ = 1/2": [58, 58, 63, 63, 92, 115, 151, 193, 193, 266, 273, 305, 305, 310, 310, 497, 497, 517, 517, 544, 544, 602, 635, 635, 647, 656, 667]}}, "density_of_states": {"bin_width_cm-1": 40, "percent_of_modes": [1, 13, 7, 4, 5, 5, 9, 6, 4, 1, 0, 0, 11, 8, 6, 6, 13]}, "mean_frequency_cm-1": 360, "mean_frequency_by_element_cm-1": {"Pb": 67, "Sb": 235, "O": 451}, "debye_temperature_of_the_mean_frequency_K": 691, "widest_gap_cm-1": 96, "branch_groups": [{"branches": 15, "range_cm-1": [0, 373], "kinetic_energy_percent": {"O": 46, "Sb": 34, "Pb": 20}}, {"branches": 12, "range_cm-1": [469, 674], "kinetic_energy_percent": {"O": 93}}], "zero_point_energy_meV_per_atom": 67.0, "vibrational_free_energy_meV_per_atom": {"50 K": 67, "100 K": 64, "200 K": 53, "298 K": 34, "600 K": -58, "1000 K": -235}, "vibrational_entropy_J_per_K_mol_atoms": {"50 K": 2.6, "100 K": 6.8, "200 K": 14.7, "298 K": 21.4, "600 K": 36.3, "1000 K": 48.4}, "isochoric_heat_capacity_J_per_K_mol_atoms": {"50 K": 4.2, "100 K": 8.3, "200 K": 14.8, "298 K": 18.8, "600 K": 23.0, "1000 K": 24.2}, "isochoric_specific_heat_at_298_K_J_per_g_K": 0.309, "mean_on_site_force_constant_N_per_m": {"Pb": 71, "Sb": 580, "O": 222}, "rms_displacement_along_one_axis_at_298_K_Å": {"Pb": 0.1, "Sb": 0.069, "O": 0.09}, "rms_displacement_along_one_axis_at_0_K_Å": {"Pb": 0.037, "Sb": 0.031, "O": 0.056}, "rms_displacement_by_axis_at_298_K_Å": {"Pb": {"c": 0.095, "perpendicular to c": 0.103}, "Sb": {"c": 0.082, "perpendicular to c": 0.061}, "O": {"c": 0.097, "perpendicular to c": 0.087}}}, "ground_state": {"method": "r²SCAN", "program": "dft", "energy_above_hull_meV_per_atom": 0, "magnetic_order": "none"}, "notes_on_the_results": {"notes": ["The zone's boundary is listed only where a wave doubles the cell. The softest mode there has 74% of its kinetic energy on Pb and 20% on Sb, and moves the atoms mostly perpendicular to c. Pb moves furthest."]}, "run_times": {"this_property": ["r²SCAN single point, 9 runs (9 atoms, 192 k-points): 11 to 21 s each on 4 vCPUs (AMD EPYC), summing to 2.9 min.", "r²SCAN single point, 20 runs (18 atoms, 96 k-points): 9 to 16 s each on 16 vCPUs (AMD EPYC), summing to 4.2 min.", "r²SCAN DFPT permittivity and Born charges with their ground state (9 atoms, 5×5×5 k-mesh, further k-points of its own for the field's response): 10 s on 16 vCPUs (AMD EPYC).", "phonopy, phonon spectrum and thermal properties from given force constants (9 atoms): 4 s on 4 vCPUs (AMD EPYC).", "phonopy, phonon density of states from given force constants (9 atoms): 2 s on 4 vCPUs (AMD EPYC).", "phonopy, phonon dispersion from given force constants (9 atoms): 1 s on 4 vCPUs (AMD EPYC).", "Together these used 82 vCPU-minutes."]}}